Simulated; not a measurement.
{"formula": "TiRhPtSn", "space_group": "I-4m2", "property": "magnetic ordering temperature, exchange couplings and magnons", "method": {"name": "r²SCAN linear response, with a classical Monte Carlo", "program": "The DFT code and UppASD 6.0.2"}, "notes": ["The spins are turned slightly, with all the electrons free to relax, and the energy is mapped on E = −Σ J e·e over pairs of unit vectors, so a positive J favours parallel spins.", "The Curie–Weiss temperature is much rougher than an ordering temperature, and can have the wrong sign where couplings compete.", "A coupling's neighbours are the number of such pairs that an atom of its first site has, on average.", "The values leave out spin–orbit coupling."], "caution": "Some of these results are doubtful; see the notes after them.", "values": {"curie_temperature_K": 116, "mean_field_temperature_K": 129, "curie_weiss_temperature_K": 96, "model_keeps_the_order": true, "magnon_bandwidth_meV": 279, "spin_wave_stiffness_meV_Å2": 647, "exchange_stiffness_pJ_per_m": 3.6, "mean_spins_with_what_they_induce_μB": {"Ti": 0.57, "Rh": 0.32}, "chief_couplings": [{"pair": "Ti–Rh", "distance_Å": 2.8, "neighbours": 4, "J_meV": 1.95}, {"pair": "Ti–Rh", "distance_Å": 4.96, "neighbours": 8, "J_meV": 1.4}, {"pair": "Ti–Ti", "distance_Å": 4.09, "neighbours": 4, "J_meV": 0.51}, {"pair": "Ti–Ti", "distance_Å": 5.79, "neighbours": 4, "J_meV": -2.08}, {"pair": "Ti–Ti", "distance_Å": 8.19, "neighbours": 4, "J_meV": 0.53}, {"pair": "Rh–Rh", "distance_Å": 4.09, "neighbours": 4, "J_meV": 0.38}, {"pair": "Rh–Rh", "distance_Å": 4.79, "neighbours": 8, "J_meV": 0.83}, {"pair": "Rh–Rh", "distance_Å": 5.79, "neighbours": 4, "J_meV": 1.13}]}, "structure": {"cell": {"a": 4.095, "c": 7.644}, "sites": [["Ti", "2a", 0, 0, 0], ["Rh", "2c", 0, 0.5, 0.25], ["Pt", "2d", 0, 0.5, 0.75], ["Sn", "2b", 0, 0, 0.5]], "relaxed_in": "r²SCAN", "starting_structure": "a calculated one from the Alexandria database"}, "ground_state": {"method": "r²SCAN", "program": "dft", "energy_above_hull_meV_per_atom": 108, "magnetic_order": "ferromagnetic"}, "notes_on_the_results": {"notes": ["In this calculation it is a metal. The moment on Pt (0.13 μB) counts as induced, and not as a spin. Induced moments are by Hirshfeld's partitioning.", "All of one atom's couplings add up to: Ti +24.4, Rh +39.9 meV. The model fades them out between 12 and 24 Å, and each sum is of the faded ones, though the chief couplings are given whole. Couplings that aren't listed change these sums markedly.", "In the model this order is stable against every small turn, so no spiral, canting or other order lies lower.", "Moments this small change their size as they turn, which the model leaves out, so the temperatures may be wrong by a factor of two or more.", "The magnons are from linear spin-wave theory without anisotropy. Their stiffness is the geometric mean of three principal values that run from 530 to 710 meV Å². The higher magnons would be broadened by the electrons' spin flips. The model holds these small moments at a fixed size, so its magnons may be far off.", "The response is on a k-mesh of 1,728 points, with a smearing of 0.1 eV.", "A metal's distant couplings converge slowly. In our test on 142 metals of up to 16 atoms, by the force theorem, a k-mesh 1.5 times as fine, with the couplings faded out by 36 Å, changed the mean-field temperature by a median 1%. It changed those stiffnesses and magnon speeds that we would give as values by a median 3%, and one in ten by over 14%, and it reversed the order's stability against small turns in 9 of the metals.", "The remaining notes are on the crystal's structure and ground state.", "DFT often gives a metal weak moments that the real one lacks, so this one's may not be real."]}, "run_times": {"this_property": ["r²SCAN single point (4 atoms, 245 k-points, spin-polarised, light settings): 12 s on 4 vCPUs (Intel Xeon).", "r²SCAN single point with exchange couplings (4 atoms, 12×12×12 k-mesh, spin-polarised): 7.0 min on 8 vCPUs (Intel Xeon).", "UppASD, classical Heisenberg Monte Carlo temperature scan with the model's ground state and spin waves (2 spins and 1,854 couplings per cell, supercells of some thousands of spins): 5.9 min on 4 vCPUs (AMD EPYC).", "Together these used 81 vCPU-minutes."]}}